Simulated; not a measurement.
{"material": "GaN with Y on 33.3% of the cation sites, as a (0001) film at +3% biaxial strain", "wanted": "its permittivity, stiffness and piezoelectric constants", "series": ["GaN with 16 X on cation sites, in a cell of 48 formula units, as a film at +3% strain: the element X changes", "GaN with n Y on cation sites, in a cell of 48 formula units, as a film at +3% strain: the number n changes", "GaN with 16 Y on cation sites, in a cell of 48 formula units, as a film: the strain changes"], "method": "Plane-wave PAW DFT in our DFT code, at 0 K, in a neutral periodic cell of 48 formula units, Ga32Y16N48, with a smooth cutoff centred at 570 eV (510 in HSE06). Structures were searched with the learned potential PET-MAD, and relaxed on the forces of r²SCAN+rVV10. The cations are in one fixed quasi-random arrangement. The film is a bulk cell with no surfaces, whose plane is held at this strain from the same composition's stress-free wurtzite phase (positive is tensile). Its height is free. Values in r²SCAN, PBEsol and LDA are each relaxed again in that functional, on its own lattice. Gaps are between the last filled and the first empty level on four k-points that include Γ, after a search for lower electronic states, and HSE06's are on the r²SCAN+rVV10 structures. Optical permittivities and Born charges are by perturbation theory, on k-points that our DFT code refines. The ions' harmonic response, the stiffness and the Berry phases are by finite differences on a shifted 2×2×2 k-mesh.", "definitions": "Permittivities are relative and at fixed strain, stiffnesses are at fixed field, and piezoelectric constants are the proper ones. All are those of one domain, with no part from moving walls, hopping defects or a change of phase. Axis 3 is c, from a cation to the anion that it bonds along c, and the tensors are averaged about it. d33f = e33/C33 and e31f = e31 − e33·C13/C33 are a clamped film's, kt² = e33²/(e33² + ε₀·ε33·C33), and the sound speed is the longitudinal one at open circuit. Stiffnesses are the slopes of the stress in the strained state, and C13 is that of σ3. The effective polar frequency is that at which one vibration with all the Born charges' strength would give the ions' part of the permittivity. The shifts are means along axis 3, for a field or a strain along it, and linearity is tested only there. Coordinations are Hoppe's effective ones.", "known_errors": ["Mean errors of r²SCAN+rVV10 against measurements at room temperature, with marks that were set beforehand: undoped wurtzites' stiffness, 5% on 15 values (mark 10%); undoped wurtzites' piezoelectric constants, 17% on 6 values (mark 20%); undoped wurtzites' static permittivity, 8% on 5 values (mark 15%); d33 in wurtzite alloys other than AlScN, 57% on 4 values (mark 30%), which misses; their gain in d33, 37% on 6 changes with doping (mark 50%); wurtzites' optical permittivity, 12% on 11 values (mark 10%) and 37% on 5 changes with doping (mark 50%), which misses.", "For GaN alone, the sizes were off by these amounts: static permittivity +0 to +1% (2 values); stiffness −2 to +5% (5 values); optical permittivity +1% (1 value).", "Most alloys' measured values are films' or resonators', and laboratories differ by up to about half, so that error may not all be the method's. Strained films, GaN's piezoelectric constants and hosts other than AlN, GaN and ZnO weren't checked against measurements.", "Against denser k-meshes, in three alloys, the semilocal permittivities, stiffnesses and e33 moved by 0.2% at most, and the shears' e by under 2%.", "In 8 polar cells VASP, along our DFT code's patterns of shifts, differed on average by 12.6% in the ions' part of ε33, 1.2% in e33 and 0.3% in C33.", "In 12 nitride alloys, the standard deviation between two or three quasi-random arrangements was 0 to 8% in e33, 1 to 12% in d33f and 0 to 5% in ε33."], "phases": {"wurtzite": {"static_permittivity_33": {"r²SCAN+rVV10": 16.81, "r²SCAN": 17.06, "PBEsol": 18.13, "LDA": 17.39}, "static_permittivity_11": {"r²SCAN+rVV10": 12.72, "r²SCAN": 12.93, "PBEsol": 13.31, "LDA": 12.85}, "optical_permittivity_33": {"r²SCAN+rVV10": 6.13, "r²SCAN": 6.11, "PBEsol": 6.8, "LDA": 6.64}, "optical_permittivity_11": {"r²SCAN+rVV10": 6.19, "r²SCAN": 6.16, "PBEsol": 6.77, "LDA": 6.66}, "e33_C_per_m2": {"r²SCAN+rVV10": 2.22, "r²SCAN": 2.18, "PBEsol": 2.33, "LDA": 2.38}, "e31_C_per_m2": {"r²SCAN+rVV10": -0.46, "r²SCAN": -0.42, "PBEsol": -0.46, "LDA": -0.51}, "e15_C_per_m2": {"r²SCAN+rVV10": -0.17, "r²SCAN": -0.14, "PBEsol": -0.16, "LDA": -0.19}, "d33f_pm_per_V": {"r²SCAN+rVV10": 11.21, "r²SCAN": 11.13, "PBEsol": 12.72, "LDA": 12.06}, "e31f_C_per_m2": {"r²SCAN+rVV10": -1.61, "r²SCAN": -1.53, "PBEsol": -1.73, "LDA": -1.8}, "thickness_coupling_kt2_percent": {"r²SCAN+rVV10": 14.3, "r²SCAN": 13.8, "PBEsol": 15.6, "LDA": 15.7}, "C33_GPa": {"r²SCAN+rVV10": 198, "r²SCAN": 195, "PBEsol": 183, "LDA": 197}, "C11_GPa": {"r²SCAN+rVV10": 213, "r²SCAN": 210, "PBEsol": 205, "LDA": 219}, "C12_GPa": {"r²SCAN+rVV10": 108, "r²SCAN": 103, "PBEsol": 103, "LDA": 112}, "C13_GPa": {"r²SCAN+rVV10": 103, "r²SCAN": 100, "PBEsol": 99, "LDA": 107}, "C44_GPa": {"r²SCAN+rVV10": 77, "r²SCAN": 77, "PBEsol": 73, "LDA": 76}, "sound_speed_along_c_km_per_s": {"r²SCAN+rVV10": 6.49, "r²SCAN": 6.45, "PBEsol": 6.28, "LDA": 6.43}, "gap_eV": {"r²SCAN+rVV10": 1.89, "r²SCAN": 1.91, "PBEsol": 1.5, "LDA": 1.65, "HSE06": 2.66}, "lattice_constants_A": {"r²SCAN+rVV10": [3.499, 5.131], "r²SCAN": [3.507, 5.152], "PBEsol": [3.499, 5.122], "LDA": [3.468, 5.073]}, "what_explains_them_in_r²SCAN+rVV10": {"c_over_a": 1.466, "mean_u": 0.405, "least_and_most_buckling_of_a_column_A": [0.17, 0.64], "volume_per_cation_site_A3": 27.21, "density_g_per_cm3": 5.5, "by_element": {"Ga": {"coordination": 3.9, "bond_A": 1.995, "bader_charge_e": 1.6, "born_charge_11_33_e": [2.76, 2.79], "shift_against_N_pm_per_MV_per_cm": 0.41, "shift_against_N_pm_per_percent_of_strain": 1.17}, "Y": {"coordination": 4.2, "bond_A": 2.266, "bader_charge_e": 2.0, "born_charge_11_33_e": [3.14, 3.57], "shift_against_N_pm_per_MV_per_cm": 0.7, "shift_against_N_pm_per_percent_of_strain": 2.29}, "N": {"coordination": 3.6, "bond_A": 2.047, "bader_charge_e": -1.73, "born_charge_11_33_e": [-2.89, -3.05]}}, "mean_stress_in_the_plane_GPa": 6.8, "effective_polar_frequency_11_33_per_cm": [443, 366], "ions'_part_of_the_permittivity_33": {"linear": 10.68, "between fields of ±1 MV/cm": 10.7}, "with_the_ions_clamped": {"e33_C_per_m2": -0.63, "C33_GPa": 316}, "ions'_part_of_e33_C_per_m2": {"linear": 2.85, "between strains of ±0.5%": 2.85}}}}, "changes": {"from": "GaN with Y on 33.3% of the cation sites, as a (0001) film at 0% biaxial strain", "the wurtzite phase's static permittivity along c": {"r²SCAN+rVV10": 1.76, "r²SCAN": 1.89, "PBEsol": 2.27, "LDA": 2.03, "methods_agree_on_the_sign": "yes"}, "the wurtzite phase's e33, in C/m²": {"r²SCAN+rVV10": 0.34, "r²SCAN": 0.37, "PBEsol": 0.42, "LDA": 0.39, "methods_agree_on_the_sign": "yes"}, "the wurtzite phase's d33 with its plane clamped, in pm/V": {"r²SCAN+rVV10": 2.49, "r²SCAN": 2.67, "PBEsol": 3.24, "LDA": 2.78, "methods_agree_on_the_sign": "yes"}, "the wurtzite phase's thickness coupling kt², in %": {"r²SCAN+rVV10": 3.3, "r²SCAN": 3.6, "PBEsol": 4.2, "LDA": 3.8, "methods_agree_on_the_sign": "yes"}, "the wurtzite phase's C33, in GPa": {"r²SCAN+rVV10": -18, "r²SCAN": -19, "PBEsol": -19, "LDA": -17, "methods_agree_on_the_sign": "yes"}}, "r²SCAN+rVV10_structure_of_the_wurtzite_phase": {"cell_A": [[10.498, 0.0, 0.0], [0.0, 12.123, 0.0], [0.0, 0.0, 10.262]], "fractional_positions": {"Ga": "0.9990 0.0165 0.0010; 0.1679 0.2395 0.0022; 0.9971 0.1570 0.2536; 0.9913 0.0111 0.5057; 0.1411 0.2588 0.5041; 0.9917 0.1738 0.7547; 0.1635 0.4118 0.7561; 0.9879 0.6718 0.2604; 0.1482 0.9263 0.2607; 0.9860 0.4930 0.5144; 0.9938 0.6733 0.7455; 0.1569 0.9241 0.7531; 0.3323 0.1689 0.2696; 0.5097 0.4035 0.2683; 0.5182 0.2455 0.5028; 0.3432 0.4955 0.0120; 0.5037 0.7442 0.9996; 0.5208 0.9192 0.2615; 0.5193 0.7490 0.5085; 0.5070 0.9070 0.7486; 0.8321 0.2442 0.0011; 0.6740 0.1562 0.2631; 0.6786 0.9946 0.5092; 0.8319 0.2484 0.5073; 0.6778 0.1645 0.7486; 0.8281 0.4115 0.7541; 0.6527 0.4959 0.0013; 0.8403 0.9209 0.2620; 0.6837 0.5020 0.5090; 0.8273 0.7493 0.5122; 0.6754 0.6673 0.7543; 0.8439 0.9278 0.7471", "Y": "0.1568 0.4075 0.2255; 0.9928 0.4968 0.9687; 0.1546 0.7603 0.0013; 0.1489 0.7568 0.4882; 0.3335 0.9992 0.0058; 0.5020 0.2569 0.0048; 0.3407 0.9954 0.4776; 0.3251 0.1654 0.7250; 0.5099 0.4177 0.7297; 0.3427 0.6748 0.2387; 0.3276 0.4894 0.4781; 0.3348 0.6687 0.7435; 0.6718 0.0013 0.9904; 0.8293 0.4086 0.2439; 0.8292 0.7614 0.9828; 0.6755 0.6674 0.2448", "N": "0.9955 0.0030 0.1948; 0.1650 0.2213 0.1950; 0.9896 0.1690 0.4453; 0.1320 0.4111 0.4439; 0.9999 0.0127 0.6946; 0.1372 0.2604 0.6940; 0.9991 0.1767 0.9459; 0.1845 0.4055 0.9641; 0.9895 0.5237 0.1863; 0.1509 0.7625 0.2307; 0.9716 0.6523 0.4553; 0.1414 0.9369 0.4467; 0.9963 0.4984 0.7145; 0.1498 0.7619 0.7136; 0.9947 0.6705 0.9309; 0.1479 0.9372 0.9429; 0.3414 0.0017 0.2350; 0.5037 0.2407 0.2261; 0.3293 0.1889 0.4656; 0.5275 0.4083 0.4650; 0.3350 0.9781 0.7041; 0.5218 0.2358 0.6948; 0.3241 0.1725 0.9429; 0.4947 0.4313 0.9454; 0.3506 0.4840 0.2228; 0.5121 0.7729 0.1885; 0.3494 0.6791 0.4678; 0.5326 0.9050 0.4506; 0.3126 0.4885 0.6953; 0.5261 0.7509 0.6973; 0.3387 0.6582 0.9804; 0.5020 0.8944 0.9361; 0.6755 0.0003 0.2110; 0.8344 0.2262 0.1923; 0.6752 0.1593 0.4537; 0.8314 0.4105 0.4631; 0.6740 0.9993 0.7032; 0.8327 0.2504 0.6973; 0.6800 0.1750 0.9366; 0.8064 0.4041 0.9498; 0.6471 0.4871 0.1923; 0.8496 0.7682 0.2011; 0.6736 0.6632 0.4609; 0.8385 0.9168 0.4557; 0.6929 0.5130 0.6977; 0.8337 0.7583 0.7065; 0.6539 0.6539 0.9504; 0.8561 0.9371 0.9335"}}, "run_times": ["one phase's search with PET-MAD, and its r²SCAN+rVV10 relaxations in our DFT code (96 atoms): 201 s on 4 vCPUs (AMD EPYC).", "one phase's search with PET-MAD, and its r²SCAN+rVV10 relaxations in our DFT code (96 atoms): 144 s on 8 vCPUs (AMD EPYC).", "one phase's r²SCAN+rVV10 relaxations in our DFT code as a clamped film, with starts and steps from PET-MAD (96 atoms): 1,147 s on 8 vCPUs (Intel Xeon).", "r²SCAN+rVV10 relaxations and responses to fields and strains, for 1 phase, in our DFT code (96 atoms): 8,289 s on 16 vCPUs (AMD EPYC 9755).", "the phases relaxed again in r²SCAN, in our DFT code, with steps from PET-MAD (96 atoms): 345 s on 8 vCPUs (Intel Xeon).", "r²SCAN relaxations and responses to fields and strains, for 1 phase, in our DFT code (96 atoms): 2,943 s on 16 vCPUs (AMD EPYC).", "the phases relaxed again in PBEsol, in our DFT code, with steps from PET-MAD (96 atoms): 316 s on 8 vCPUs (Intel Xeon).", "PBEsol relaxations and responses to fields and strains, for 1 phase, in our DFT code (96 atoms): 4,994 s on 16 vCPUs (AMD EPYC 9755).", "the phases relaxed again in LDA, in our DFT code, with steps from PET-MAD (96 atoms): 1,663 s on 8 vCPUs (Intel Xeon).", "LDA relaxations and responses to fields and strains, for 1 phase, in our DFT code (96 atoms): 3,663 s on 16 vCPUs (Intel Xeon 6975P-C).", "HSE06 single points in our DFT code, with a search for lower electronic states (96 atoms): 505 s on 16 vCPUs (Intel Xeon)."]}